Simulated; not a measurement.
{"formula": "Ti2Fe3Ge", "space_group": "P6_3/mmc", "property": "magnetic ground state among collinear orders", "method": {"name": "r²SCAN", "program": "dft", "known_error": "On metals of V to Ni other than oxides and halides in our tests, it told rightly whether a magnet has a net moment or is an antiferromagnet in 82 of 96, made strong magnets' net moments 14% too large on average, and gave moments to 13 of 22 that have no magnetic order. Its competing phases and elements may have used any of our builds. Put on one zero, their energies agreed within 0.13 meV per atom in nine of ten, but about one magnetic run in fifty ended in another state."}, "notes": ["The moments are spins alone, and a site's is that within a sphere whose radius is about 0.4 of its atom's shortest bond.", "The polarisation is averaged over about 0.1 eV.", "Moments that are too large can reverse the polarisation's sign, as they do in iron.", "In our tests r²SCAN made most magnetic metals' net moments too large, a few by over half. A weak moment can be several times too large, and even a large one may not be real."], "caution": "Some of these results are doubtful; see the notes after them.", "values": {"magnetic_order": "ferrimagnetic", "kind_of_order_is_decided_in_this_method": true, "net_moment_μB_per_formula_unit": 4.14, "magnetisation_T": 0.6, "site_moments_μB": {"Ti": -0.95, "Fe": 2.27}, "spin_polarisation_at_fermi_level_percent": 34, "list_of_orders": [{"order": "the ground state's order (spins opposed in none of the Fe–Fe pairs at 2.34 Å, none at 2.49 Å, all of the Fe–Ti pairs at 2.83 Å and all at 2.85 Å)", "energy_meV_per_magnetic_atom": 0}, {"order": "spins opposed in none of the Fe–Fe pairs at 2.34 Å, none at 2.49 Å, all of the Fe–Ti pairs at 2.83 Å and none at 2.85 Å (0.4 μB on Ti)", "energy_meV_per_magnetic_atom": 72}, {"order": "spins opposed in none of the Fe–Fe pairs at 2.34 Å and 2/3 at 2.49 Å (no moment on Ti)", "energy_meV_per_magnetic_atom": 177}]}, "structure": {"cell": {"a": 4.824, "c": 7.982}, "sites": [["Ti", "4f", "1/3", "2/3", 0.0643], ["Fe", "6h", 0.8281, 0.6562, 0.25], ["Ge", "2a", 0, 0, 0]], "relaxed_in": "r²SCAN", "starting_structure": "a calculated one from the Alexandria database"}, "ground_state": {"method": "r²SCAN", "program": "dft", "energy_above_hull_meV_per_atom": 0}, "notes_on_the_results": {"notes": ["By their coarse meshes of k-points, the list's energies can be several meV off.", "This is the lowest state found from 71 collinear starts. The list's distances and energies, per Fe, are from rougher runs with fewer k-points, on the structure relaxed from parallel spins. Some spins of a parallel start turned over by themselves, so there is no relaxed parallel state to compare with. The list leaves out further states, from +198 up."]}}